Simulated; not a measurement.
{"formula": "YHf5N6", "space_group": "C2/m", "property": "optical response and colour of a metal", "method": {"name": "r²SCAN", "program": "dft", "known_error": "In our tests on 21 metals, its reflectance near 633 nm missed the measured one by 4 percentage points in the median, but by 19 to 28 in copper, TiN and AuAl₂, and in an earlier test by 38 in VN."}, "notes": ["The spectrum is that of independent particles, without local fields or spin–orbit coupling. The free electrons' damping isn't calculated, but taken as 0.1 eV. The transitions between bands are smeared by 0.1 eV, and their lifetimes, which would smooth peaks and dips, are left out.", "A reflectance is a flat surface's at normal incidence, and the colour is that of its mirror reflection in daylight. They and ε are means over polarisations. The film is free-standing and has that mean ε, and the sunlight is AM1.5G. The sphere is far smaller than the wavelength, and a value for a range is a mean over photon energy.", "The lowest plasmon is taken as the first energy at which ε₁ rises through zero with an ε₂ under 2, or under 5 if that zero is sharp. The strongest peak of energy loss can lie far higher."], "structure": {"cell": {"a": 5.608, "b": 9.7, "c": 5.609, "beta": 109.47}, "sites": [["Y", "2a", 0, 0, 0], ["Hf", "2d", 0, 0.5, 0.5], ["Hf", "4g", 0, 0.3336, 0], ["Hf", "4h", 0, 0.1653, 0.5], ["N", "4i", 0.2585, 0, 0.7452], ["N", "8j", 0.242, 0.3285, 0.7408]], "relaxed_in": "r²SCAN", "starting_structure": "a calculated one from the Alexandria database"}, "values": {"unscreened_plasma_energy_of_free_electrons_eV": 7.39, "least_unscreened_plasma_energy_over_polarisations_eV": 7.09, "polarisation_of_plasmon_and_onset": "none, as they are those of the mean ε", "lowest_plasmon_eV": 3.17, "interband_onset_eV": null, "width_of_clear_window_above_plasmon_eV": 0.13, "reflectance_percent": {"450 nm": 80, "550 nm": 93, "633 nm": 95, "650 nm": 95}, "permittivity_at_633_nm": {"ε1": -13, "ε2": 1.4}, "interband_ε2": {"0.5 eV": 38, "0.75 eV": 9.9, "1 eV": 4.1, "1.25 eV": 2.2, "1.5 eV": 1.3, "2 eV": 0.66, "3 eV": 0.57, "5 eV": 2.8}, "plasmonic_quality_−ε1/ε2_at_633_nm": 9.3, "colour_CIELAB": {"L*": 97, "a*": -3, "b*": 10, "C*": 10}, "sunlight_absorbed_by_an_opaque_piece_percent": 11, "daylight_through_a_10_nm_film_percent": 70, "width_of_hyperbolic_range_eV": 0.0, "absorption_of_a_small_sphere_in_water_um2_per_um3": {"400 to 700 nm": 70, "700 to 1350 nm": 0.69}, "mean_interband_ε2_from_800_to_2500_nm": 7.6}, "ground_state": {"method": "r²SCAN", "program": "dft", "energy_above_hull_meV_per_atom": 43, "magnetic_order": "none"}, "notes_on_the_results": {"notes": ["The free electrons' plasma energy is 7.39 eV (7.8 at 50° from c, 7.2 along b and 7.1 at 30° from a). With the transitions between bands, the lowest plasmon lies at 3.17 eV, where the mean ε₁ rises through zero and ε₂, with the free electrons' part, is 0.95.", "The mean ε₂ of the transitions between bands is already over 1 at 0.3 eV, the lowest energy that is looked at, so no onset is given. But it falls under 1 higher up. Counting only energies below 5 eV, it stays there longest from 1.68 eV, and that stretch ends at 3.30 eV. It stays under 1 from the plasmon up to 3.30 eV, which is a clear window of 0.13 eV.", "Between 0.5 and 5 eV, a small sphere of it in water absorbs with its most prominent peak at 2.69 eV, where its cross-section for each volume is 352 μm² per μm³ and ε is −3.6 + 0.81i for the polarisation that absorbs most. The sphere's plasmon needs ε₁ near −3.5 and a small ε₂."]}, "run_times": {"this_property": ["r²SCAN single point with independent-particle optics (12 atoms, 8×8×8 k-mesh, 77 empty bands): 16 min on 16 vCPUs (AMD EPYC)."]}}